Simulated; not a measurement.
{"material": "amorphous SiO₂/largely crystalline HfO₂ with an oxide layer of 75% Sc and 25% Ag", "family": "dipole layers between amorphous silica and largely crystalline hafnia", "design": {"dopant": "Sc", "codopant": "Ag", "share": 25}, "added_cations_1e14_per_cm2": {"Ag": 1.81, "Sc": 5.44}, "method": "Learned potentials made this structure. NEP89 quenched the two films, and PET-MAD relaxed them, and then, with every mass set to 25 u, melted the middle of the stack at 5000 K, held it at 3200 K for 4.5 ps, cooled it to 1400 K in 9 ps and then to 100 K, and relaxed it. r²SCAN at 500 eV (PAW, Γ point, dipole correction) then relaxed it for up to 12 steps, towards 0.12 eV/Å. Atoms tagged 0 stayed where the potentials put them, and those tagged 2 moved as one body. The undoped stacks' and crystalline oxides' values were calculated beforehand in the DFT code, with the same PAW files. A threshold shift is the vacuum step of a blank, which is the same stack with a layer of HfO₂, less this stack's.", "check_against_measurements": "This method missed its check: for six elements, differences between mean shifts were 0.32 V off, where 0.25 was allowed and predicting no change gives 0.44. That supports a large change's direction, and not its size. The other quantities are unchecked. No measured shift was compared for Ag. Measured with Sc alone, in other stacks: −0.05 V for a whole film of its oxide, with fixed charge taken out (Adachi et al., ECS Transactions 11(4), 157, 2007).", "limits": "There is no silicon channel, gate metal or fixed charge, and the layer was put at the interface by hand. The potentials have no explicit long-range electrostatics. PET-MAD's energies favour large dipoles more than r²SCAN's do, so it probably exaggerates differences between layers. The slab's free faces can set its gap. The melt's height is fixed by an assumed volume for each oxide, which the added thickness mostly repeats.", "note": "This is one small glass. Its step scatters from glass to glass by 0.6 to 1.2 V, depending on the layer, so only the mean of many is a prediction. A state's shares are as the DFT code divides it among the atoms, and another division would give other shares.", "zero_of_the_shifts": "The blank only adds HfO₂ to HfO₂, which should shift nothing, yet its vacuum step lies 0.26 ± 0.05 V from that of the stack with no layer, for an unknown cause. So the zero of these shifts is unsure by about that much, and those from the blank were mostly more negative than the measured ones.", "threshold_shift_of_all_cells_V": {"mean": -0.388, "standard_error": 0.074, "cells": 125, "mean_from_the_stack_with_no_layer": -0.122}, "r2SCAN": {"vacuum_step_hafnia_less_silica_eV": -1.229, "slab_gap_eV": 3.134, "highest_filled_state_shares": {"O": 0.48, "Si": 0.01, "Hf": 0.01, "Sc": 0.02, "Ag": 0.48}, "lowest_empty_state_shares": {"O": 0.4, "Si": 0.02, "Hf": 0.08, "Sc": 0.21, "Ag": 0.29}, "threshold_shift_V": -0.596, "largest_force_left_eV_per_angstrom": 0.057, "dopants": {"Ag": {"effective_coordination_number": 2.69, "oxygen_bond_angstrom": 2.192, "share_of_its_oxygens_on_Si": 0.5, "share_of_its_oxygens_on_Hf": 0.67}, "Sc": {"effective_coordination_number": 4.96, "oxygen_bond_angstrom": 2.084, "share_of_its_oxygens_on_Si": 0.25, "share_of_its_oxygens_on_Hf": 0.79}}, "Si_O_Si_bridges": 44, "oxygens_on_one_Si": 8, "O_O_bonds": 0}, "structure_from_the_learned_potentials": {"cell_angstrom": [10.5, 10.5, 29.0], "elements": "O Si O O O O O O Si Si O O O Si O O O Si O O Si O O O Si Si O Si Si Si Si O O O O O O Si Si O Si O Si O O O O O Si Si O O O Si O O O Si O O Si O Si O O Si Si O O O O O Hf O O O Hf O O O O O O O O O Hf O Hf O O O O O O O Hf O O O O O Hf O Hf O O O Hf O Hf Hf Hf O O O Hf O Hf Hf O O O Hf Hf O Hf O Hf O O Hf O O O Hf O Hf Hf Hf O Hf O O O Sc O Sc O O O O O O O Ag Ag Sc Sc O Sc Sc", "tags": "110000110001111101010001101100011000100010010101110001001001010101101000212111222211222212122122111221111212222212121111211221222122111112122111111111111111111111", "positions_angstrom": [[0.028, 3.592, 12.663], [0.7, 1.242, 9.474], [7.84, 9.416, 5.872], [8.157, 5.403, 7.662], [1.144, 0.239, 6.119], [3.814, 4.537, 5.86], [7.189, 8.822, 10.343], [6.55, 0.933, 10.071], [5.002, 1.686, 6.395], [2.759, 5.348, 6.822], [5.724, 2.92, 5.649], [3.873, 4.805, 11.888], [4.688, 9.554, 10.287], [4.53, 9.289, 11.908], [8.315, 2.517, 11.822], [6.186, 5.726, 12.582], [7.448, 3.324, 9.17], [9.616, 3.297, 11.292], [1.737, 1.59, 8.241], [4.405, 7.62, 12.073], [8.158, 5.497, 6.034], [0.932, 2.723, 5.921], [3.029, 6.828, 6.241], [9.268, 4.58, 10.243], [8.435, 8.674, 11.392], [9.995, 9.21, 8.925], [9.743, 8.576, 10.408], [0.804, 2.652, 13.782], [6.322, 9.556, 6.438], [4.019, 7.942, 6.856], [8.679, 4.283, 8.712], [5.36, 5.921, 10.173], [7.817, 5.087, 14.238], [1.177, 5.092, 6.721], [6.14, 9.698, 8.056], [0.122, 8.522, 5.876], [1.288, 1.231, 13.109], [4.744, 5.787, 8.718], [5.435, 4.437, 6.103], [9.903, 0.354, 8.974], [4.874, 6.109, 11.708], [5.652, 0.36, 5.778], [0.051, 3.935, 6.499], [4.371, 7.852, 17.633], [9.838, 3.474, 7.894], [5.022, 3.156, 10.115], [8.956, 8.503, 7.912], [1.57, 0.383, 10.546], [2.306, 0.796, 11.921], [6.162, 2.356, 9.291], [4.578, 7.365, 8.293], [5.369, 8.294, 6.025], [9.338, 4.465, 5.545], [7.359, 6.487, 13.441], [8.583, 6.984, 5.634], [2.973, 9.179, 6.766], [0.136, 2.468, 10.329], [1.333, 9.26, 6.723], [5.412, 1.902, 7.94], [3.178, 2.157, 11.666], [9.041, 8.372, 6.29], [5.737, 10.056, 12.64], [1.845, 1.586, 6.622], [8.294, 7.326, 12.362], [5.596, 4.886, 7.666], [4.333, 3.257, 11.568], [6.144, 9.852, 9.656], [3.397, 1.702, 6.212], [8.481, 10.027, 12.285], [3.217, 5.222, 8.405], [0.969, 8.95, 8.28], [6.674, 5.241, 5.405], [6.533, 7.8, 23.169], [9.552, 4.342, 17.824], [10.489, 6.061, 23.542], [4.084, 6.09, 19.884], [5.362, 0.678, 19.437], [1.554, 0.521, 17.639], [2.431, 9.557, 23.59], [5.236, 9.548, 23.539], [2.749, 4.302, 21.766], [0.03, 4.313, 21.579], [4.227, 9.544, 19.904], [9.451, 0.806, 17.798], [2.431, 6.051, 23.583], [8.005, 0.803, 21.778], [6.531, 0.8, 23.166], [7.677, 9.553, 23.595], [8.377, 9.308, 17.892], [0.036, 0.804, 21.582], [1.385, 5.937, 19.342], [10.481, 2.564, 23.533], [2.755, 0.802, 21.774], [1.393, 9.626, 19.911], [5.286, 7.794, 21.581], [8.008, 7.807, 21.785], [8.109, 5.935, 18.431], [7.161, 7.547, 17.575], [9.697, 7.517, 17.928], [5.279, 4.299, 21.573], [2.425, 2.556, 23.584], [6.744, 9.622, 19.188], [0.254, 4.233, 19.522], [1.311, 2.61, 19.435], [5.709, 0.972, 16.19], [0.038, 7.818, 21.59], [6.945, 1.828, 14.609], [8.002, 4.308, 21.772], [3.869, 6.051, 22.056], [7.672, 2.553, 23.584], [9.12, 6.057, 22.068], [1.282, 4.305, 23.162], [3.081, 9.665, 17.239], [5.284, 0.796, 21.578], [6.644, 1.536, 17.937], [5.234, 6.044, 23.534], [0.435, 0.781, 19.396], [4.795, 2.764, 15.629], [5.309, 4.441, 19.381], [6.134, 3.731, 14.279], [5.23, 2.552, 23.531], [7.062, 9.895, 16.359], [1.797, 8.08, 17.954], [1.287, 7.807, 23.172], [1.282, 0.806, 23.167], [2.099, 5.927, 16.328], [3.871, 9.552, 22.061], [7.677, 6.05, 23.593], [9.115, 2.557, 22.059], [6.608, 6.126, 19.722], [10.487, 9.565, 23.553], [3.866, 2.553, 22.055], [9.698, 9.222, 16.139], [6.97, 4.199, 18.176], [9.384, 9.436, 19.757], [3.346, 4.287, 15.732], [9.226, 2.601, 19.92], [6.527, 4.301, 23.161], [0.411, 7.937, 19.578], [9.124, 9.557, 22.073], [2.756, 7.805, 21.777], [2.98, 6.351, 18.147], [4.65, 2.592, 19.901], [9.36, 5.992, 19.996], [4.761, 5.15, 14.778], [7.117, 1.075, 12.544], [4.271, 0.732, 17.747], [0.302, 0.412, 16.106], [1.751, 9.337, 15.71], [3.134, 9.986, 12.374], [2.03, 3.474, 14.47], [4.541, 9.8, 15.738], [10.373, 2.121, 15.029], [5.514, 2.847, 12.624], [6.808, 7.526, 14.523], [9.355, 4.158, 15.537], [8.496, 9.483, 14.364], [8.321, 2.59, 18.175], [0.687, 7.786, 16.314], [4.002, 4.614, 17.729], [5.583, 7.944, 19.496], [5.878, 8.273, 16.077]]}, "structure_after_r2SCAN": {"cell_angstrom": [10.5, 10.5, 29.0], "elements": "O Si O O O O O O Si Si O O O Si O O O Si O O Si O O O Si Si O Si Si Si Si O O O O O O Si Si O Si O Si O O O O O Si Si O O O Si O O O Si O O Si O Si O O Si Si O O O O O Hf O O O Hf O O O O O O O O O Hf O Hf O O O O O O O Hf O O O O O Hf O Hf O O O Hf O Hf Hf Hf O O O Hf O Hf Hf O O O Hf Hf O Hf O Hf O O Hf O O O Hf O Hf Hf Hf O Hf O O O Sc O Sc O O O O O O O Ag Ag Sc Sc O Sc Sc", "tags": "110000110001111101010001101100011000100010010101110001001001010101101000212111222211222212122122111221111212222212121111211221222122111112122111111111111111111111", "positions_angstrom": [[0.173, 3.738, 12.552], [0.7, 1.251, 9.474], [7.84, 9.416, 5.872], [8.157, 5.403, 7.662], [1.144, 0.239, 6.119], [3.814, 4.537, 5.86], [7.223, 8.863, 10.298], [6.548, 0.973, 10.067], [5.002, 1.686, 6.395], [2.759, 5.348, 6.822], [5.724, 2.92, 5.649], [3.923, 4.868, 11.868], [4.699, 9.585, 10.275], [4.569, 9.348, 11.902], [8.399, 2.632, 11.822], [6.31, 5.792, 12.474], [7.448, 3.324, 9.17], [9.69, 3.388, 11.252], [1.737, 1.59, 8.241], [4.466, 7.675, 12.076], [8.158, 5.497, 6.034], [0.932, 2.723, 5.921], [3.029, 6.828, 6.241], [9.291, 4.642, 10.206], [8.48, 8.736, 11.327], [9.995, 9.21, 8.925], [9.804, 8.579, 10.394], [0.95, 2.863, 13.71], [6.322, 9.556, 6.438], [4.019, 7.942, 6.856], [8.679, 4.283, 8.712], [5.39, 5.959, 10.152], [7.987, 5.212, 14.095], [1.177, 5.092, 6.721], [6.14, 9.698, 8.056], [0.122, 8.522, 5.876], [1.365, 1.344, 13.16], [4.744, 5.787, 8.718], [5.435, 4.437, 6.103], [9.903, 0.354, 8.974], [4.93, 6.166, 11.69], [5.652, 0.36, 5.778], [0.051, 3.935, 6.499], [4.732, 8.132, 17.439], [9.838, 3.474, 7.894], [4.993, 3.214, 10.047], [8.956, 8.503, 7.912], [1.554, 0.426, 10.588], [2.337, 0.859, 11.934], [6.147, 2.387, 9.276], [4.578, 7.365, 8.293], [5.369, 8.294, 6.025], [9.338, 4.465, 5.545], [7.474, 6.586, 13.331], [8.583, 6.984, 5.634], [2.973, 9.179, 6.766], [0.153, 2.512, 10.28], [1.333, 9.26, 6.723], [5.412, 1.902, 7.94], [3.192, 2.218, 11.634], [9.041, 8.372, 6.29], [5.793, 10.123, 12.584], [1.845, 1.586, 6.622], [8.413, 7.386, 12.258], [5.596, 4.886, 7.666], [4.351, 3.316, 11.522], [6.152, 9.885, 9.648], [3.397, 1.702, 6.212], [8.527, 10.123, 12.157], [3.217, 5.222, 8.405], [0.969, 8.95, 8.28], [6.674, 5.241, 5.405], [6.963, 8.095, 22.94], [9.944, 4.627, 17.622], [10.919, 6.357, 23.313], [4.484, 6.385, 19.654], [5.743, 0.966, 19.227], [1.898, 0.85, 17.343], [2.861, 9.853, 23.36], [5.666, 9.844, 23.309], [3.18, 4.598, 21.536], [0.46, 4.609, 21.35], [4.627, 9.821, 19.704], [9.81, 1.053, 17.58], [2.862, 6.347, 23.354], [8.435, 1.099, 21.549], [6.961, 1.096, 22.936], [8.107, 9.849, 23.366], [8.747, 9.579, 17.685], [0.466, 1.1, 21.353], [1.782, 6.228, 19.148], [10.912, 2.86, 23.304], [3.185, 1.098, 21.545], [1.787, 9.939, 19.59], [5.716, 8.09, 21.351], [8.438, 8.103, 21.555], [8.492, 6.211, 18.223], [7.528, 7.827, 17.383], [10.076, 7.776, 17.705], [5.709, 4.595, 21.343], [2.855, 2.852, 23.355], [7.12, 9.91, 18.964], [0.654, 4.528, 19.295], [1.72, 2.915, 19.17], [6.014, 1.212, 16.028], [0.468, 8.114, 21.36], [7.131, 1.999, 14.408], [8.432, 4.604, 21.543], [4.3, 6.347, 21.826], [8.103, 2.849, 23.355], [9.55, 6.353, 21.839], [1.712, 4.601, 22.933], [3.389, 9.946, 17.044], [5.715, 1.091, 21.348], [7.01, 1.825, 17.734], [5.665, 6.34, 23.305], [0.813, 1.1, 19.138], [5.039, 2.984, 15.492], [5.695, 4.723, 19.147], [6.299, 3.884, 14.084], [5.66, 2.848, 23.302], [7.401, 10.161, 16.164], [2.161, 8.334, 17.715], [1.718, 8.103, 22.943], [1.712, 1.102, 22.938], [2.396, 6.161, 16.146], [4.301, 9.848, 21.832], [8.108, 6.346, 23.364], [9.545, 2.853, 21.83], [7.002, 6.402, 19.508], [10.917, 9.861, 23.324], [4.296, 2.849, 21.825], [10.041, 9.459, 15.922], [7.359, 4.469, 17.965], [9.768, 9.703, 19.543], [3.569, 4.485, 15.583], [9.647, 2.872, 19.68], [6.958, 4.597, 22.931], [0.793, 8.228, 19.341], [9.554, 9.853, 21.844], [3.186, 8.1, 21.548], [3.36, 6.627, 17.94], [5.035, 2.888, 19.682], [9.759, 6.278, 19.771], [4.915, 5.316, 14.548], [7.166, 1.168, 12.441], [4.602, 0.988, 17.587], [0.638, 0.657, 15.835], [2.094, 9.571, 15.488], [3.174, 10.05, 12.377], [2.235, 3.649, 14.318], [4.848, 10.075, 15.561], [10.518, 2.445, 14.98], [5.573, 2.9, 12.513], [6.95, 7.647, 14.385], [9.588, 4.549, 15.415], [8.865, 9.719, 14.189], [8.717, 2.85, 17.932], [1.047, 8.012, 16.082], [4.362, 4.892, 17.514], [5.975, 8.225, 19.276], [6.192, 8.55, 15.93]]}, "run_times": ["melt and quench of 2 cells with the learned potential PET-MAD, 64 runs (162 atoms): 1,986 to 4,595 s each on 4 vCPUs (AMD EPYC, Intel Xeon).", "r²SCAN relaxation, 125 runs (162 atoms): 136 to 668 s each on 16 vCPUs (AMD EPYC, Intel Xeon).", "HSE06 single point, 4 runs (162 atoms): 524 to 683 s each on 16 vCPUs (AMD EPYC)."]}